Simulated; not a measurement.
{"property": "capture of carriers at a defect's level", "host": "α-Al₂O₃", "formula": "Al2O3", "space_group": "R-3c", "defect": "Ga on a site of Al next to Y on a site of Al", "symbol": "Ga_Al–Y_Al", "level": "(-1/-2)", "series": ["Capture at the levels of Ga_Al–Y_Al in α-Al₂O₃", "Capture at the (-1/-2) level of Ga_Al in α-Al₂O₃, alone and with a neighbouring defect", "Capture at the (-1/-2) level of Y_Al in α-Al₂O₃, alone and with a neighbouring defect"], "method": "Every value is calculated by DFT, and not measured, in our plane-wave PAW DFT code. Each is under its method's name: the screened hybrid HSE06; DD-r²SCAN, which is r²SCAN with a share of 1/ε∞ = 0.322 of unscreened exact exchange; the middle-range hybrid HISS; or plain r²SCAN, whose gap is too narrow. The cell has 190 sites, on r²SCAN's lattice, with one mean-value k-point and smooth cutoffs centred on 510 eV (HSE06 and HISS) and 540 eV (DD-r²SCAN and r²SCAN). Each charge's start came from a search of many sites, shapes and spins in r²SCAN and HSE06, on an earlier build. HSE06 relaxed those starts. To find two states that a downhill path joins, one charge's structure is then given the other charge and relaxed. Each method relaxed both states at those spins, and followed each along the line through the minima, with closed shells kept unpolarised. Lower electronic states were searched for at both minima's structures, and not at the other points. The points take a looser SCF tolerance than the default, which moved a test's energy by under 0.2 meV. Where the carrier leaves its orbital on the defect, the difference of the two curves is extended as a straight line. Levels have Kumagai and Oba's correction (Phys. Rev. B 89, 195205), and count from that method's own band edges. The ions beyond the cell are added, as a second vibration that a point charge displaces, to the relaxation energies, Huang–Rhys factors, light, barriers and cross-sections. Cross-sections follow Alkauskas, Yan and Van de Walle (Phys. Rev. B 90, 075202), on each method's anharmonic curves. All take HSE06's electron–phonon coupling with the bands within 26 meV of the edge, uncorrected for the cell's charge, and a point charge's Sommerfeld factor at HSE06's harmonic mean mass. That analysis is by our own code. There is no spin–orbit coupling, dispersion term, vibrational entropy or narrowing of the gap by vibrations.", "lab_check": {"result": "This kind missed most of the marks that were set before it was compared with measurements. Only its levels passed. The figures are HSE06's, mostly for Si, Ge and GaN, and no gate oxide or silicon nitride was checked.", "levels": "Passed in HSE06 and DD-r²SCAN, and missed in the other two. 55 of 57 were found, and missed by 0.13 eV on average (10% of the gap), and by up to 0.67. DD-r²SCAN's missed by 0.13, HISS's by 0.18 and r²SCAN's by 0.28. Differences within a host missed by 0.14 eV, which is 90% of their mean size, though those over 0.2 eV had the right sign in 93% of pairs. The only three in oxides (Ga₂O₃ and ZnO) were all about 0.4 eV too shallow (34 to 71% of their depth). HSE06's gaps of GaN and AlN are 8% too narrow, and the other hybrids' 5 to 16% too wide. Oxides' gaps may be further off.", "relaxation_energies": "Missed. 20 were too large by 0.17 eV on average (53% of the measured mean), as an offset and not a factor, and the other hybrids' were larger still. In GaN about 0.07 eV of that comes from how the measured ones are defined. Changes within a host were good to 28%, and those over 0.1 eV had the right sign in 96% of pairs. Ten phonon energies were 37% too low, largely as they leave out the ions beyond the cell.", "light": "Missed. All 16 energies were too low, by 0.45 eV on average (17%; DD-r²SCAN's missed by 12% and HISS's by 11%) and by up to 1.3 in ZnO, though changes over 0.2 eV within a host all had the right sign. Ten widths in GaN were within 11% on average, but their order was unreliable.", "cross_sections": "Missed badly. 30 of 44 got a value. The 16 that release under three times their relaxation energy were off by a median factor of 10, and by up to 10⁵. The other 14 were off by a median factor of about 6,000, and by up to 10¹⁰ or more, nearly all too low, as were all 7 at attractive centres.", "barriers": "Missed. The cross-sections' own had a value for only 11, which missed by 0.02 eV on average, or as much as their size. Of the 16 classical barriers on the curves, 8 were under 0.1 eV, and the rest were 0.12 to 2.3 eV. So a high barrier or a small cross-section here doesn't show that the real capture is slow."}, "known_error": "A random sample, of 69 levels of 25 defects, was repeated in HSE06 in a cell about twice as large, at one k-point. In gaps over 2 eV the levels moved by 0.3% of the gap on average, the relaxation energies by 1.5% of their mean and the barriers by 5% of theirs. In narrower gaps those were 1.3%, 7% and 27%, the last mostly in a few cases. Cross-sections typically moved under twofold, but at worst by over 10⁵ (in Ge). By the later, fuller set of those repeats, about one in nine distances between the minima, and one in seven Huang–Rhys factors, moved by 10% or more. Searching 26 crossings in all coordinates changed their barriers by about 20% of their mean, and lowered 5 by over 0.1 eV. In a small cell, VASP's HSE06 repeated 172 sums of the two relaxation energies to 0.3% of their mean in the wider gaps, and to 0.5% in the narrower. In one more it ended in another electronic state, and was 55% higher. A barrier that rests on an extended curve is rough. Searching 61 defects again, with three times the random moves, found a lower state at 7 of their 183 stable charges (4%).", "definitions": "Q is the mass-weighted distance along the straight line from the higher charge's minimum (x = 0) to the lower's (x = 1). A charge's relaxation energy is its energy at the other's structure above its own minimum. Its phonon energy is from the cell's curvature along Q about that minimum, and its Huang–Rhys factor counts the phonons in its relaxation. A barrier on the curves is the least classical energy at which the two states meet, with the carrier at its band's edge. Tunnelling or a crossing off the line can make a real activation energy far lower, and a repulsive centre's field adds to it. Marcus's is (released − λ)²/4λ, for the mean relaxation energy λ, where the two are within twofold. A capture is inverted if it releases more than the final charge's relaxation energy. Light's energies are vertical ones, between the level and that band's edge. They're given where they lie in the gap and both charges keep the carrier on the defect, and don't show that it glows. A width is at half height, for a Gaussian. It takes one vibration along the line for all those in the cell, and so is narrower than they would give wherever soft and stiff ones both take part. A cross-section is for direct capture by many phonons alone, into one final structure, and is the coefficient over √(3kT/m), with the density-of-states mass. It leaves out capture through excited or hydrogen-like states, other vibrations, Auger capture and light, so a real one can be far larger. The carrier is taken to be in its band, though many oxides trap holes by themselves. A host's atom between the sites, with an empty site beside it, has sometimes just swung aside by about 1 Å, with its bonds whole. A small v is a vacancy.", "notes_with_values_in_HSE06_unless_they_name_another_method": ["Some of these results are doubtful; see the notes after them."], "band_gap_eV": {"HSE06": 8.11, "DD-r²SCAN": 10.15, "HISS": 9.45, "r²SCAN": 7.15}, "level_above_valence_band_eV": {"HSE06": 6.92, "DD-r²SCAN": 8.15, "HISS": 7.67, "r²SCAN": 6.14}, "distance_between_the_minima_u½Å": {"HSE06": 2.17, "DD-r²SCAN": 2.08, "HISS": 2.06, "r²SCAN": 2.19}, "longest_move_of_an_atom_Å": {"HSE06": 0.17, "DD-r²SCAN": 0.17, "HISS": 0.17, "r²SCAN": 0.17}, "part_of_each_relaxation_energy_from_ions_beyond_the_cell_eV": 0.39, "states": [{"charge": -1, "net_spin_μB": 1, "structure_in_HSE06": "One Ga lies on a 6-fold site of Al, with 6 O at 1.91 to 2.39 Å. One Y lies on a 6-fold site of Al, with 6 O at 2.15 to 2.17 Å and 1 Ga at 2.74 Å. Those two atoms are 2.74 Å apart.", "relaxation_energy_eV": {"HSE06": 1.56, "DD-r²SCAN": 1.64, "HISS": 1.66, "r²SCAN": 1.52}, "phonon_energy_meV": {"HSE06": 46, "DD-r²SCAN": 50, "HISS": 51, "r²SCAN": 45}, "Huang_Rhys_factor": {"HSE06": 29.0, "DD-r²SCAN": 29.0, "HISS": 28.0, "r²SCAN": 29.0}}, {"charge": -2, "net_spin_μB": 0, "structure_in_HSE06": "One Ga lies on a 6-fold site of Al, with 6 O at 1.99 to 2.57 Å. One Y lies on a 6-fold site of Al, with 6 O at 2.14 to 2.21 Å and 1 Ga at 2.61 Å. Those two atoms are 2.61 Å apart.", "relaxation_energy_eV": {"HSE06": 1.55, "DD-r²SCAN": 1.68, "HISS": 1.7, "r²SCAN": 1.47}, "phonon_energy_meV": {"HSE06": 47, "DD-r²SCAN": 51, "HISS": 51, "r²SCAN": 46}, "Huang_Rhys_factor": {"HSE06": 28.0, "DD-r²SCAN": 29.0, "HISS": 29.0, "r²SCAN": 27.0}}], "electron_capture": {"reaction": "Ga_Al–Y_Al(-1) + e⁻ → Ga_Al–Y_Al(-2)", "centre": "repulsive", "energy_released_eV": {"HSE06": 1.2, "DD-r²SCAN": 2.0, "HISS": 1.77, "r²SCAN": 1.01}, "barrier_on_the_curves_eV": {"HSE06": 0.02, "DD-r²SCAN": 0.02, "HISS": 0.0, "r²SCAN": 0.04}, "Marcus's_barrier_eV": {"HSE06": 0.02, "DD-r²SCAN": 0.02, "HISS": 0.0, "r²SCAN": 0.04}, "emitted_light_eV": {"DD-r²SCAN": 0.33, "HISS": 0.07}, "absorbed_light_that_frees_the_carrier_eV": {"HSE06": 2.76, "DD-r²SCAN": 3.64, "HISS": 3.43, "r²SCAN": 2.53}, "direct_multiphonon_cross_section_at_300_K_cm²": {"HSE06": 3.6e-16, "DD-r²SCAN": 4.6e-16, "HISS": 6.2e-16, "r²SCAN": 2e-16}, "its_range_among_the_hybrids_in_decades": 0.2, "in_HSE06": {"coupling_eV_per_u½Å": 0.12, "coupling_taken_at": "Ga_Al–Y_Al(-2)", "Sommerfeld_factor_at_300_K": 0.011, "coefficient_at_300_K_cm³_per_s": 6.8e-09, "cross_section_cm²": {"150 K": 9.8e-17, "450 K": 6.1e-16}, "its_activation_energy_near_300_K_eV": 0.04}}, "hole_capture": {"reaction": "Ga_Al–Y_Al(-2) + h⁺ → Ga_Al–Y_Al(-1)", "centre": "attractive", "energy_released_eV": {"HSE06": 6.92, "DD-r²SCAN": 8.15, "HISS": 7.67, "r²SCAN": 6.14}, "barrier_on_the_curves_eV": {"HSE06": "over 2.5", "DD-r²SCAN": "over 2.5", "HISS": "over 2.5", "r²SCAN": "over 2.5"}, "Marcus's_barrier_eV": {"HSE06": "over 2.5", "DD-r²SCAN": "over 2.5", "HISS": "over 2.5", "r²SCAN": "over 2.5"}, "emitted_light_eV": {"HSE06": 5.35, "DD-r²SCAN": 6.51, "HISS": 6.01, "r²SCAN": 4.62}, "its_width_at_0_K_eV": {"HSE06": 0.72, "DD-r²SCAN": 0.74, "HISS": 0.75, "r²SCAN": 0.7}, "absorbed_light_that_frees_the_carrier_eV": {"DD-r²SCAN": 9.82, "HISS": 9.38}, "doubts_on_the_cross_section": "In HSE06 the capture releases over three times its relaxation energy, where one vibration gives far too little, and other routes usually take over. An attractive centre often captures much faster through its hydrogen-like states.", "direct_multiphonon_cross_section_at_300_K_cm²": {"HSE06": "under 1e-24", "DD-r²SCAN": "under 1e-24", "HISS": "under 1e-24", "r²SCAN": "under 1e-24"}, "in_HSE06": {"coupling_eV_per_u½Å": 0.014, "coupling_taken_at": "Ga_Al–Y_Al(-1)", "Sommerfeld_factor_at_300_K": 31.0}}, "agreement_between_methods": {"the_level_lies": {"in the gap's upper half": "HSE06, DD-r²SCAN, HISS and r²SCAN"}, "the_lower_barrier_on_the_curves_is": {"the electron's": "HSE06, DD-r²SCAN, HISS and r²SCAN"}, "the_electron's_capture_is": {"not inverted": "HSE06 and r²SCAN", "inverted": "DD-r²SCAN and HISS"}, "the_hole's_capture_is": {"inverted": "HSE06, DD-r²SCAN, HISS and r²SCAN"}, "range_of_λ_among_the_hybrids_as_percent_of_its_mean": 7}, "atoms_in_HSE06": {"orbital_that_takes_the_carrier": "By Löwdin's projections at x = 0.5 and one k-point, which can make like atoms differ, it has 40% on Ga1 (mostly s), 16% on Y1 (mostly d), 6% on O9 (mostly p), 6% on O8 (mostly p) and 6% on O7 (mostly p), and 1% on the half of the atoms that is furthest from the defect.", "bonds_and_near_distances_that_change_most_Å_from_-1_to_-2": ["O3–Ga1 1.910 → 1.992", "O2–Ga1 1.911 → 1.992", "O1–Ga1 1.911 → 1.991", "O4–Y1 2.150 → 2.211", "O6–Y1 2.150 → 2.211", "O5–Y1 2.150 → 2.211"], "columns": "atom | place at x = 0, in Å from the defect's middle | move to x = 1, in Å | moments at x = 0 and 1, in μB | Bader charges likewise", "nearest_atoms": ["Ga1 | 0.00 0.00 -1.37 | 0.00 0.00 -0.02 | 0.37 0.00 | 1.46 0.90", "Y1 | 0.00 0.00 1.37 | 0.00 0.00 -0.15 | 0.12 0.00 | 2.15 2.08", "O1 | -1.00 1.47 -2.06 | -0.05 0.06 -0.04 | 0.05 0.00 | -1.62 -1.66", "O2 | -0.77 -1.60 -2.06 | -0.03 -0.07 -0.04 | 0.05 0.00 | -1.62 -1.66", "O3 | 1.77 0.13 -2.06 | 0.08 0.01 -0.04 | 0.05 0.00 | -1.62 -1.66", "O4 | -0.82 1.71 2.39 | 0.03 -0.01 0.01 | 0.00 0.00 | -1.67 -1.68", "O5 | 1.89 -0.14 2.39 | -0.02 -0.02 0.01 | 0.00 0.00 | -1.67 -1.68", "O6 | -1.07 -1.56 2.39 | 0.00 0.03 0.01 | 0.00 0.00 | -1.67 -1.68", "O7 | 0.93 -1.56 0.18 | 0.02 -0.13 0.12 | 0.09 0.00 | -1.63 -1.65", "O8 | -1.82 -0.03 0.18 | -0.12 0.05 0.12 | 0.09 0.00 | -1.63 -1.65", "O9 | 0.88 1.59 0.19 | 0.10 0.08 0.12 | 0.09 0.00 | -1.63 -1.65"]}, "curves_in_HSE06": {"columns": "x | Q in u½Å | the cell's energy in eV above its own minimum, of Ga_Al–Y_Al(-1) | of Ga_Al–Y_Al(-2). Brackets mark a point that the curve leaves out, as one charge's electrons are changing their state there or before it, and a dash one that wasn't obtained.", "points": ["-2.26 | -4.90 | 3.622 | –", "-1.13 | -2.45 | 1.220 | (3.184)", "-0.71 | -1.54 | 0.582 | (2.608)", "-0.34 | -0.74 | 0.141 | (1.900)", "0.00 | 0.00 | 0.000 | 1.158", "0.25 | 0.54 | 0.075 | 0.675", "0.50 | 1.08 | 0.298 | 0.306", "0.75 | 1.63 | 0.665 | 0.077", "1.00 | 2.17 | 1.170 | 0.000", "1.34 | 2.90 | 2.063 | 0.142", "1.69 | 3.67 | 3.257 | 0.601", "2.06 | 4.46 | 4.739 | 1.400", "2.44 | 5.30 | 6.574 | 2.600"]}, "host_crystal": {"primitive_cell_Å": ["-4.7596 0.0000 0.0000", "2.3798 -4.1219 0.0000", "-2.3798 1.3740 4.3321"], "supercell_matrix": [[-2, -3, -1], [0, 2, -1], [3, 0, -1]], "nearest_image_Å": 12.7, "means_over_directions_in_r²SCAN": {"optical_permittivity": 3.1, "static_permittivity": 10.1, "mean_longitudinal_optical_phonon_meV": 108}, "masses_of_one_band_and_valley_in_HSE06": {"electron": {"density_of_states": 0.38, "harmonic_mean": 0.38}, "hole": {"density_of_states": 2.1, "harmonic_mean": 0.9}}}, "notes_on_the_results": {"notes_with_values_in_HSE06_unless_they_name_another_method": ["Ga_Al–Y_Al(-1) is never the lowest charge (a negative U), by at least 0.37 eV: 0 and -2 are equal at 7.29 eV from the valence band's edge."]}, "run_times": ["HSE06 relaxation and search for lower electronic states in our DFT code, 3 runs (190 atoms): 20 to 24 s each on one H100.", "HSE06 in our DFT code: both charges' relaxations, the points of both curves, and the searches for lower electronic states (190 atoms): 149 s on one H100.", "HSE06 relaxation of the perfect supercell, and band edges in the primitive cell, in our DFT code (190 atoms): 22 s on one H200.", "HSE06 electron–phonon couplings with the band edges in our DFT code (190 atoms): 103 s on one H100.", "DD-r²SCAN in our DFT code: both charges' relaxations, the points of both curves, and the searches for lower electronic states (190 atoms): 193 s on one H100.", "DD-r²SCAN relaxation of the perfect supercell, and band edges in the primitive cell, in our DFT code (190 atoms): 14 s on one H200.", "HISS in our DFT code: both charges' relaxations, the points of both curves, and the searches for lower electronic states (190 atoms): 259 s on one H100.", "HISS relaxation of the perfect supercell, and band edges in the primitive cell, in our DFT code (190 atoms): 28 s on one H200.", "r²SCAN in our DFT code: both charges' relaxations, the points of both curves, and the searches for lower electronic states (190 atoms): 662 s on 32 vCPUs (Intel Xeon 6975P-C).", "r²SCAN relaxation of the perfect supercell, and band edges in the primitive cell, in our DFT code (190 atoms): 12 s on 32 vCPUs (AMD EPYC)."]}